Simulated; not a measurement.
{"formula": "CrPd3Au4", "space_group": "Immm", "property": "magnetic ground state among collinear orders", "method": {"name": "r²SCAN", "program": "dft", "known_error": "On metals of V to Ni other than oxides and halides in our tests, it told rightly whether a magnet has a net moment or is an antiferromagnet in 82 of 96, made strong magnets' net moments 14% too large on average, and gave moments to 13 of 22 that have no magnetic order. Its competing phases and elements may have used any of our builds. Put on one zero, their energies agreed within 0.13 meV per atom in nine of ten, but about one magnetic run in fifty ended in another state."}, "notes": ["The moments are spins alone, and a site's is that within a sphere whose radius is about 0.4 of its atom's shortest bond.", "The values with spin–orbit coupling rest on a further run, with no atom moved and the spins started along c. All the others leave it out.", "r²SCAN puts the magnetic metals Cr, Fe and Co too low in energy beside many of their compounds, so one that has been made can seem unstable, most of all where that element is among its competing phases.", "Plain r²SCAN's moments in the antiferromagnetic metals that we tested were about right where the measured ones are large, but 1 to 2 μB too high where those are about 2 μB or less. Plain r²SCAN also gives moments, small or large, to many metals that have no magnetic order."], "caution": "Some of these results are doubtful; see the notes after them.", "structure": {"cell": {"a": 3.961, "b": 4.026, "c": 16.22}, "sites": [["Cr", "2a", 0, 0, 0], ["Pd", "2c", 0.5, 0.5, 0], ["Pd", "4j", 0.5, 0, 0.1209], ["Au", "4i", 0, 0, 0.2513], ["Au", "4j", 0.5, 0, 0.3802]], "relaxed_in": "r²SCAN", "starting_structure": "a guess, made by putting other elements into another crystal's structure, and relaxing or resizing it with learned potentials"}, "values": {"magnetic_order": "antiferromagnetic", "kind_of_order_is_decided_in_this_method": true, "net_moment_μB_per_formula_unit": 0.0, "site_moments_μB": {"Cr": [3.59, -3.59]}, "with_spin_orbit": {"sizes_of_spin_moments_μB": {"Cr": 3.57}}, "without_it_on_the_same_k_points": {"sizes_of_spin_moments_μB": {"Cr": 3.58}}, "list_of_orders": [{"order": "the ground state's order (spins opposed in all of the Cr–Cr pairs at 3.96 Å, all at 4.06 Å and half at 8.52 Å)", "energy_meV_per_magnetic_atom": -87}, {"order": "spins opposed in all of the Cr–Cr pairs at 3.96 Å, none at 4.06 Å and half at 8.52 Å", "energy_meV_per_magnetic_atom": -17.9}, {"order": "spins opposed in none of the Cr–Cr pairs at 3.96 Å, all at 4.06 Å and half at 8.52 Å", "energy_meV_per_magnetic_atom": -1.1}, {"order": "parallel spins", "energy_meV_per_magnetic_atom": 0}]}, "ground_state": {"method": "r²SCAN", "program": "dft", "energy_above_hull_meV_per_atom": 3}, "notes_on_the_results": {"notes": ["By their coarse meshes of k-points, the list's energies can be several meV off.", "Spins are opposed in all of the Cr–Cr pairs at 3.96 Å and in all at 4.03 Å. The spins form alternating (110) layers, 2.8 Å apart.", "This is the lowest state found from five collinear starts. The list's distances and energies, per Cr, are from rougher runs with fewer k-points, on the structure relaxed from parallel spins. With the two compared states relaxed and with the full k-points, this state lies 88 meV per Cr below parallel spins. The list leaves out further states, from +20 up."]}}